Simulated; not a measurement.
{"step": "NH* + O* → OH* + N*", "face": "RuAl(110)", "about": "Part of a network of reactions for the thermal atomic layer deposition of RuAl on itself. The slab was cut from the crystal at rev-vdW-DF2's lattice (a = 2.993 Å), and is 6.3 Å thick, with its lowest 50% of atoms held and Al and Ru outermost. In rev-vdW-DF2 its surface energy is 42% above that of the lowest face that was tried, (100), at chemical potentials midway between those of the film's equilibria with its two neighbouring solids. In rev-vdW-DF2's tests of this slab with Cl, CO and an adatom, a finer k-mesh than the energies' moved an energy of adsorption by up to 0.007 eV (0.4%), a wider cell (where the site was the same) by 0.01 eV (0.6%), and more held layers by 0.05 eV (2.7%), where the percentages are of those energies' mean size. The clean slab has no moment in rev-vdW-DF2, but r²SCAN+rVV10 has a magnetic state that is 1 meV an atom lower, which isn't used.", "method": "Plane-wave PAW DFT in our DFT code. rev-vdW-DF2 made the structures and vibrations, from starts that learned potentials proposed, and r²SCAN+rVV10, optB88-vdW and RPBE are single points on those structures. optB88-vdW is close kin to rev-vdW-DF2, so their agreement shows little, and RPBE has no dispersion, so it binds large fragments too weakly. A star marks what is adsorbed. Each fragment is alone in its cell on a clean face, where a film that grows is crowded and rough. Energies are electronic, with no zero-point energy unless they say so. The slab is Al32Ru32, with its lowest 32 atoms held, in a cell of 1.01 nm² by 22.5 Å, with a dipole correction. Its k-mesh is 2×2 shifted for structures and 3×3 for energies, which are extrapolated from a Gaussian smearing of 0.2 eV. Each energy had a search for lower electronic states. rev-vdW-DF2's also tested for a magnet, and the other methods have spin only where it found one. Wavenumbers are with the slab held still, so by the reduced mass the stretch of a bond to one of its atoms is too low, by up to about half where that atom is much the lighter. Reactants and products are each at their lowest found, and apart, from runs that aren't among those timed here. Atoms count as bonded within 1.22 times the sum of their covalent radii plus 0.1 Å, and hollows of different stacking aren't told apart.", "search": "The learned potential PET-MAD began 18 scans and 40 guesses with the bonds half made, and refined the lowest, which it also tried at 24 other places. Another learned potential climbed from 32 copies of the lowest tops. DFT tried 3 of the lowest paths, and a lower one may exist. Moves between sites and conformers are taken to be faster than the step. One calculator jumped between all these structures, which is the likely cause of any warning on its trajectory's energy.", "known_errors": ["Against 15 barriers of small molecules on Ru, Rh, Ir and NiAl, derived from measurements (three are those of functionals that match molecular beams, one of them RPBE), the mean absolute error was 0.41 eV (46% of the mean size) in rev-vdW-DF2, 0.50 (55%) in r²SCAN+rVV10, 0.35 (39%) in optB88-vdW and 0.16 (18%) in RPBE. On average rev-vdW-DF2 put the 7 from the gas 0.56 eV (77%) too low, the 5 splittings on the surface 0.29 eV (31%) too low and the 3 recombinations 0.28 eV (22%) too high. In rev-vdW-DF2, 29 differences between them of over 0.2 eV (0.87 on average) were 58% off, and 86% had the right sign. So rev-vdW-DF2 missed our pass mark (0.2 eV and 25%, with differences under 50% off and 85% right in sign). RPBE met it. Trends between faces are barely tested. No measured case had a halogen, a precursor or a large ligand, or was on Mo or a silicide.", "A random 162 steps were searched again on PET-MAD alone, about three times as hard and from another seed. In rev-vdW-DF2 its top was over 0.1 eV lower (about 14% of a typical barrier) in 24, and that much higher in 11. Only 10 of the lower ones were converged saddles that lead to the products, and those were at most 0.5 eV lower.", "As a test of the program alone, VASP made r²SCAN+rVV10 single points on the same structures for 1099 steps of smaller fragments without spin. Its barriers differed from our DFT code's by a mean 0.004 eV (0.6% of their mean size), and by at most 0.03."], "outcome": "The top is a saddle that was converged on DFT's forces, with a negative curvature along its mode. DFT relaxations from its two sides gave the structures before and after it. Those could stop at 0.05 eV/Å, so either may be a shelf and no true minimum.", "top_above_the_reactants_eV": {"rev-vdW-DF2": 1.42, "r²SCAN+rVV10": 1.6, "optB88-vdW": 1.46, "RPBE": 1.35, "range": "0.25 eV, 17% of their mean size (0.18 eV without RPBE)"}, "reaction_energy_eV": {"rev-vdW-DF2": 0.47, "r²SCAN+rVV10": 0.56, "optB88-vdW": 0.51, "RPBE": 0.36, "range": "0.20 eV, 42% of their mean size (0.09 eV without RPBE)", "signs": "agree"}, "rates": {"about": "By transition-state theory, at kT/h over the highest in free energy of the top and the two sides, with no tunnelling, diffusion or count of equivalent paths. Where two fragments meet, a constant is per site, and is to be multiplied by both coverages. The adsorbate's atoms vibrate harmonically on a rigid slab, with imaginary modes and those under 50 cm⁻¹ raised to that, which understates the entropy of what is loosely bound.", "°C": [200, 300, 400], "forward": {"rev-vdW-DF2_zero_point_change_to_the_top_eV": -0.15, "rev-vdW-DF2_prefactor_over_the_top_at_300_°C_per_s": "1.3e+13", "log10_rate_constant_per_s": {"rev-vdW-DF2": [-0.4, 2.0, 3.7], "r²SCAN+rVV10": [-2.4, 0.3, 2.3], "optB88-vdW": [-0.9, 1.6, 3.3], "RPBE": [0.2, 2.5, 4.2], "range": [2.6, 2.2, 1.9], "range_without_RPBE": [2.0, 1.7, 1.4]}}, "backward": {"rev-vdW-DF2_zero_point_change_to_the_top_eV": -0.12, "rev-vdW-DF2_prefactor_over_the_top_at_300_°C_per_s": "2.6e+12", "log10_rate_constant_per_s": {"rev-vdW-DF2": [3.6, 5.1, 6.2], "r²SCAN+rVV10": [2.6, 4.3, 5.5], "optB88-vdW": [3.5, 5.1, 6.2], "RPBE": [3.1, 4.7, 5.9], "range": [1.0, 0.8, 0.7], "range_without_RPBE": [1.0, 0.8, 0.7]}}}, "in_rev-vdW-DF2": {"apart": {"NH*": "N to 1 Al and 2 Ru", "O*": "O to 1 Al and 2 Ru", "N*": "N to 1 Al and 2 Ru", "OH*": "O to 2 Al"}, "along_the_path": {"before": {"eV_against_the_top_on_the_structures_mesh": -1.32, "parting_N1–H2_Å": 1.03, "forming_H2–O3_Å": 3.13, "bonded": "N to 1 Al and 2 Ru; O to 2 Al and 1 Ru"}, "top": {"eV_against_the_top_on_the_structures_mesh": 0.0, "parting_N1–H2_Å": 1.36, "forming_H2–O3_Å": 1.26, "bonded": "N to 1 Al and 2 Ru; O to 2 Al and 1 Ru"}, "after": {"eV_against_the_top_on_the_structures_mesh": -0.98, "parting_N1–H2_Å": 3.65, "forming_H2–O3_Å": 0.98, "bonded": "N to 1 Al and 2 Ru; O to 2 Al and 1 Ru"}}, "at_the_top": {"bonds_to_the_slab_Å": {"N1–Ru(s)": [1.93, 1.97], "N1–Al(s)": [2.03], "O3–Al(s)": [1.87, 2.02], "O3–Ru(s)": [2.26]}, "own_bonds_Å": {"N1–H2": 1.36}, "bader_charge_e": -2.15, "bader_charges_e": {"N1": -1.25, "H2": 0.52, "O3": -1.42}, "work_function_eV": {"clean": 4.91, "with_it": 5.03}, "d_band_centre_of_the_bonded_atoms_when_clean_eV": -0.83, "largest_move_of_a_slab_atom_Å": 0.25, "wavenumbers_cm-1": "1651i 222 325 428 452 522 553 1111 1391", "structure_Å": "N1 0.00 0.00 1.13; H2 0.57 -1.11 1.67; O3 1.06 -2.21 1.32; Al(s) -1.41 1.03 0.11; Ru(s) 1.27 0.92 0.01; Ru(s) -0.52 -1.44 -0.10; Al(s) 2.28 -1.59 0.05; Al(s) 0.50 -3.80 0.20"}}, "run_times": ["a search for a fragment's poses with the learned potential PET-MAD (66 atoms): 65 s on 16 vCPUs (AMD EPYC).", "a search for a step's saddles with the learned potential PET-MAD (67 atoms): 296 s on 16 vCPUs (Intel Xeon).", "rev-vdW-DF2 search for a saddle and its ends in our DFT code, with the learned potential PET-MAD choosing the steps (67 atoms): 457 s on 16 vCPUs (AMD EPYC).", "rev-vdW-DF2 relaxation of a slab in our DFT code (64 atoms): 22 s on 16 vCPUs (AMD EPYC).", "rev-vdW-DF2 single point on a slab in our DFT code, with a search for lower electronic states, 3 runs (64 to 67 atoms): 40 to 566 s each on 16 vCPUs (Intel Xeon).", "r²SCAN+rVV10 single point on a slab in our DFT code, with a search for lower electronic states, 2 runs (64 to 67 atoms): 60 to 201 s each on 16 vCPUs (AMD EPYC, Intel Xeon).", "optB88-vdW single point on a slab in our DFT code, with a search for lower electronic states, 2 runs (64 to 67 atoms): 60 to 61 s each on 16 vCPUs (Intel Xeon).", "RPBE single point on a slab in our DFT code, with a search for lower electronic states, 2 runs (64 to 67 atoms): 22 to 43 s each on 16 vCPUs (Intel Xeon).", "searches for saddles and their ends with a learned potential, and not DFT (67 atoms): 17 s on one shared H100.", "rev-vdW-DF2 force constants of an adsorbate by finite differences in our DFT code (67 atoms): 174 s on 16 vCPUs (AMD EPYC)."]}